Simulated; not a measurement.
{"formula": "ScCo2In", "space_group": "Pmma", "property": "magnetic moments under pressure", "method": {"name": "r²SCAN, from cells of slightly less and more volume with the shape and atoms relaxed, at 0 K", "program": "dft", "known_error": "In our tests of r²SCAN on three strongly magnetic metals, the net moment's fall with pressure was within 12% of the measured one in two of them, but three times too small in YFe₂, and in 29 crystals whose d ln m/d ln V was 1 or more, another meta-GGA found no magnetic order in half, and typically differed by a factor of two in the rest."}, "notes": ["The remaining notes are on the crystal's structure and ground state.", "r²SCAN puts the magnetic metals Cr, Fe and Co too low in energy beside many of their compounds, so one that has been made can seem unstable, most of all where that element is among its competing phases.", "r²SCAN can give a metal moments that are too large, or that the real one lacks, and can choose the wrong order."], "caution": "Some of these results are doubtful; see the notes after them.", "values": {"log_moment_slope_with_log_volume": 0.55, "hydrostatic_bulk_modulus_GPa": 105}, "structure": {"cell": {"a": 4.816, "b": 3.943, "c": 6.977}, "sites": [["Sc", "2e", 0.25, 0, 0.2822], ["Co", "2b", 0, 0.5, 0], ["Co", "2e", 0.25, 0, 0.9117], ["In", "2f", 0.25, 0.5, 0.6364]], "relaxed_in": "r²SCAN", "starting_structure": "a calculated one from the Alexandria database"}, "ground_state": {"method": "r²SCAN", "program": "dft", "energy_above_hull_meV_per_atom": 4, "magnetic_order": "antiferromagnetic", "kind_of_order_is_decided_in_this_method": false}, "notes_on_the_results": {"notes": ["With 2% less and more volume (steps of 0.02 in ln V), and the shape and atoms relaxed, in the same magnetic order, the pressure changes by +2.19 and −2.00 GPa, which is a bulk modulus of 105 GPa. Each 1% of volume changes a by 0.35%, b by 0.22% and c by 0.43%.", "The integral of the spin density's size, which is 1.06 μB per atom, changes by −1.13% when squeezed and by +1.07% when stretched, so d ln m/d ln V is 0.55.", "Its elastic constants didn't settle whether the structure is mechanically stable, and these results are for it with its symmetry kept.", "The remaining notes are on the crystal's structure and ground state.", "The magnetic order is undecided, since the lowest states are too close to rank with confidence."]}, "run_times": {"this_property": ["r²SCAN relaxation in a fixed cell, 6 runs (16 atoms, 330 k-points, spin-polarised): from 25 s (3 steps) to 49 s (4 steps) on 16 vCPUs (AMD EPYC), summing to 3.9 min."]}}